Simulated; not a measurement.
{"title": "Diffusion of Pd through TiSi, by Si vacancies", "method": "Plane-wave PAW DFT in our DFT code, in a neutral periodic cell of the ideal crystal, of fixed size, at 0 K, with no zero-point energy or spin–orbit coupling. The learned potential PET-MAD-S 1.6 proposed starting structures, and gives none of the values. r²SCAN relaxed them with quicker settings: a 2×2×2 k-mesh, a smearing of 0.2 eV, coarser grids, larger cores for a host's late metals, and plane waves that fade out around 390 eV. r²SCAN's energies are single points at those structures, on a 6×6×5 mesh (interpolated from a coarser one) with that cutoff at 390 eV and a search for lower electronic and magnetic states, and are extrapolated from a smearing of 0.1 eV to none. PBEsol, RPBE and optB86b-vdW gave single points on the coarse mesh, with spin only where r²SCAN has moments and with those structures stretched to each one's own lattice, and take r²SCAN's correction for the mesh.", "search": "The potential found 25 forms and tried 104 paths between them. r²SCAN then made 18 relaxations, screened the saddles that could matter by single points, and made 14 climbing-image elastic bands, from bent starts. No saddle's vibrations were calculated. The search allows one vacancy, within 5.0 Å of the guest, and at most one host atom on a wrong site, so it leaves out clusters of vacancies. This is diffusion through the perfect lattice, while in a real film grain boundaries are often much faster.", "definitions": "The migration barrier is the highest saddle of the lowest path found on which the guest can travel without end, over the defect's lowest form. The pair has to travel as a whole, so the vacancy must also get round the guest, or leave it and come back. A binding energy is positive where the two attract. The activation energies are the highest saddle over the lone guest on its site, with and without the cost of making the vacancy, and hold at low temperature while few guests are paired. But where a vacancy costs less than the binding energy, most guests on these sites are paired in equilibrium, so the one with equilibrium vacancies counts from the pair, and equals the migration barrier. Clusters aren't allowed for. A guest that prefers another sort of site has to pay that difference too. A removed host atom goes to a reservoir at either of two limits. Each is where the host meets that pure element (hexagonal close-packed Ti; diamond-cubic Si) or, if that comes first, where the other element's vacancies cost nothing. Each method has its own limits, which are named as in r²SCAN. These are outer bounds, which ignore antisites, the host's other compounds and any that the guest would form. A relaxation volume is by how much the defect would swell the crystal at a fixed shape (which the bulk modulus also assumes), and directions are on the conventional cell's three axes.", "known_errors": "Against measurements, the main method's activation energies with equilibrium vacancies, taken at a pure element's chemical potential or midway between the two and not at these records' narrower limits, were 51% off on average (2.25 eV, and at worst 101% too high, for Mo in MoSi₂) for 10 cases in TiC, ZrC, NbC, NiAl, MoSi₂, TiSi₂, CoSi₂ and TiN, and 9 were too high. That misses our mark for the values. The other functionals erred alike. The cell's size and the search's limits explain a part. The rest, which wasn't tested, is probably that real samples are off stoichiometry, and diffuse by clusters of defects or along boundaries. So diffusion in a real film may be many decades faster. The barrier wasn't checked apart from the other terms. In tests, a final mesh 1.6 times as dense moved 9 barriers by 0.01 eV on average (0.4% of their size, and 0.03 eV at most), and 21 vacancies' formation energies by 0.03 eV on average (1.4% of their size, and 0.13 eV at most). Cells of twice the size moved 14 barriers by 0.09 eV on average (3.0% of their size, and 0.39 eV at most), and 12 vacancies' formation energies by 0.07 eV on average (2.3% of their size, and 0.29 eV at most). VASP in our DFT code's place moved 7 barriers by 0.01 eV on average (0.3% of their size, and 0.02 eV at most), and 4 vacancies' formation energies by 0.01 eV on average (0.3% of their size, and 0.02 eV at most). The search can miss a lower path or form. Of 53 routes that a test searched again, twice as hard and with other potentials, 4 ended with a saddle or a resting form over 0.1 eV lower, and 2 with one that much higher, by up to 23% of the barrier. Binding energies are less sure in proportion. The denser mesh moved 7 of them by 0.03 eV on average (9% of their size, and 0.06 eV at most), and the larger cells moved 10 by 0.04 eV (10%, and 0.14 eV at most).", "host": {"name": "TiSi", "structure": "FeB type", "space_group": "Pnma (62)", "r²SCAN lattice constants, Å": [6.507, 3.631, 4.99], "r²SCAN bulk modulus, GPa": 155, "supercell": "96 sites, at least 11.91 Å from their images", "formation energy, eV per atom": {"r²SCAN": -0.81, "PBEsol": -0.85, "RPBE": -0.74, "optB86b-vdW": -0.77}, "r²SCAN mean Bader charges, e": {"Ti": 1.26, "Si": -1.26}, "r²SCAN chemical potentials, in eV from the pure elements'": {"Ti-rich": {"Ti": 0.0, "Si": -1.61}, "Si-rich": {"Ti": -1.61, "Si": 0.0}}}, "no_result": "The highest saddle of the lowest path wasn't converged in r²SCAN.", "the lowest form, in r²SCAN": {"form": "The guest is on a site of Si, 0.07 Å from its centre. Empty site: Si (3.4 Å from the guest).", "guest's nearest atoms' distances, Å": {"Si": [2.39, 2.39], "Ti": [2.56, 2.59, 2.59, 2.66, 2.66, 2.77, 2.85]}, "guest's Bader charge, e": -1.81, "guest's Bader volume, Å³": 22.3, "guest's moment, μB": 0.01, "relaxation volume, Å³": 2.4, "atoms around the guest (x y z from it, Å)": "Si -0.62 1.81 1.44; Si -0.62 -1.81 1.44; Ti 0.80 0.00 -2.43; Ti 1.79 -1.87 0.10; Ti 1.79 1.87 0.10; Ti -1.52 1.86 -1.15; Ti -1.52 -1.86 -1.15; Ti 0.81 0.00 2.65; Ti -2.49 0.00 1.39; Si -3.29 0.00 -1.04"}, "run_times": ["r²SCAN relaxation of the perfect supercell, in our DFT code (96 atoms): 67 s on 16 vCPUs (AMD EPYC).", "r²SCAN single points at the full cutoff, on the fine mesh with a search for lower electronic states, and on the coarse mesh, in our DFT code, 11 runs (95 to 96 atoms): 22 to 47 s each on one H100.", "single points in PBEsol, RPBE, optB86b-vdW, in our DFT code, 4 runs (95 to 96 atoms): 11 to 130 s each on one H100.", "relaxations of a reference crystal or molecule in each functional, in our DFT code, 8 runs (1 to 8 atoms): 5 to 53 s each on 8 vCPUs (AMD EPYC, Intel Xeon).", "a search for forms and paths with the learned potential PET-MAD-S 1.6, which only proposes structures (95 atoms): 1,252 s on 8 vCPUs (AMD EPYC).", "a stretch of the search for the lowest path, which is many r²SCAN relaxations and elastic bands, in our DFT code (95 atoms): 195 s on one H100.", "a search for single sites' forms with the learned potential PET-MAD-S 1.6, which only proposes structures, 2 runs (95 to 96 atoms): 70 to 282 s each on 4 vCPUs (AMD EPYC, Intel Xeon).", "r²SCAN relaxations of one site, in our DFT code, 2 runs (95 to 96 atoms): 70 to 73 s each on 8 vCPUs (AMD EPYC, AMD EPYC 9755)."]}